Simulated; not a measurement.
{"formula": "NaCa2AcO4", "space_group": "I4/mmm", "property": "spin–orbit splittings at the band edges", "method": {"name": "r²SCAN with spin–orbit coupling", "program": "dft", "known_error": "In our tests on 11 semiconductors with no atom heavier than tellurium, r²SCAN's split-off energies were typically 5% under the measured ones (in Carrier and Wei, arXiv:cond-mat/0403409), while its gaps are usually too narrow, and its spin splittings have had only one test against measurement (Sakano et al., arXiv:1205.3005)."}, "notes": ["The bands, and so the gap, were made self-consistent with spin–orbit coupling, with no atom moved.", "The crystal has an inversion, which with time reversal keeps every level twofold, so no band's spins are split.", "Coordinates of k are in the reciprocal axes of the conventional cell.", "The remaining notes are on the crystal's structure and ground state.", "The gap in r²SCAN is typically 20 to 30% too narrow, by our tests.", "With spin–orbit coupling a gap in r²SCAN is usually too narrow, so it needn't be nearer the real one than the gap without."], "structure": {"cell": {"a": 4.944, "c": 10.078}, "sites": [["Na", "2a", 0, 0, 0], ["Ca", "4d", 0, 0.5, 0.25], ["Ac", "2b", 0, 0, 0.5], ["O", "4c", 0, 0.5, 0], ["O", "4e", 0, 0, 0.252]], "relaxed_in": "r²SCAN", "starting_structure": "a calculated one from the Alexandria database"}, "values": {"r²SCAN_gap_without_the_coupling_eV": 3.37, "r²SCAN_gap_with_the_coupling_eV": 2.94, "valence_top_at": "Γ", "conduction_bottom_at": "zone-boundary point k = (0, 0, 1)", "valence_spin_splitting_meV": 0, "valence_spin_splitting_coefficient_α_eV_Å": 0, "conduction_spin_splitting_meV": 0, "conduction_spin_splitting_coefficient_α_eV_Å": 0}, "ground_state": {"method": "r²SCAN", "program": "dft", "energy_above_hull_meV_per_atom": 73, "magnetic_order": "none"}, "notes_on_the_results": {"notes": ["Without the coupling, neither edge is a threefold level that lies clear of the other bands, so no split-off energy is given."]}, "run_times": {"this_property": ["r²SCAN+SOC single point with band energies (8 atoms, 75 k-points, with a search for the band edges over many further k-points): 28 s on 16 vCPUs (Intel Xeon)."]}}